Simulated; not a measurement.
{"formula": "LiAuF6", "space_group": "R-3", "property": "lattice thermal conductivity", "of": {"temperature_K": 300}, "method": {"name": "the phonons' Boltzmann equation with three-phonon, four-phonon and isotope scattering, and wave-like tunnelling between branches, on forces from r²SCAN", "program": "The DFT code, phono3py 4.13 and FourPhonon 1.3, with our own scripts for the force constants", "known_error": "In our test of r²SCAN near 300 K on 7 crystals with such strongly damped phonons, it was typically a factor of 1.4 from the measured value, and mostly too low."}, "notes": ["The crystal is taken as perfectly ordered, and any mixing of its elements on one kind of site, as in a solid solution, would usually lower the conductivity, and greatly if their masses differ widely.", "The conductivity is a mean over directions, for the perfect lattice as it is at 0 K, whether or not that survives to this temperature.", "The force constants were fitted to the forces in 170 randomly displaced supercells, with Born charges found by perturbation theory with r²SCAN.", "The strongest bonds set the cubic forces' share, which says little of a loosely held atom.", "The carriers' medians are weighted by the heat that each mode carries, and that of the free path needn't be the product of the other two. These medians follow whichever modes still carry the heat, so more scattering can raise them.", "Branches are counted from the lowest at each wavevector.", "The phonons' mesh has 1,089 wavevectors, and a listed mode's share of the heat is that of all its equivalent wavevectors together. The modes nearest Γ also stand for the longer waves that the mesh misses, so their shares, and those of the lowest frequencies, depend on the mesh.", "Tunnelling between branches is in the conductivity, and is left out of the shares of the heat and of the medians.", "Wavevectors q are in the reciprocal axes of the conventional cell.", "The values leave out spin–orbit coupling.", "The remaining notes are on the crystal's structure and ground state.", "In our tests on compounds of Rh, Ir, Pd, Pt or Au with oxygen or a halogen, the gap in r²SCAN was typically 30 to 50% narrower than HSE06's, which may itself be too wide."], "caution": "Some of these results are doubtful; see the notes after them.", "values": {"conductivity_W_per_m_K": 1.7, "conductivity_by_axis_W_per_m_K": {"a": 1.6, "b": 1.6, "c": 1.9}, "isotopically_pure_conductivity_W_per_m_K": 1.7, "conductivity_in_100_nm_grains_W_per_m_K": 1.5, "conductivity_by_axis_within_one_100_nm_grain_W_per_m_K": {"a": 1.5, "b": 1.5, "c": 1.6}, "frequency_below_which_heat_is_carried_in_100_nm_grains_cm-1": {"50%": 49, "90%": 219}, "percent_of_heat_by_the_lowest_three_branches_in_100_nm_grains": 79, "lattice_thermal_diffusivity_mm2_per_s": 0.63, "isochoric_heat_capacity_MJ_per_m3_K": 2.77, "heat_carriers": {"median_free_path_nm": 8.4, "median_speed_km_per_s": 1.6, "median_lifetime_ps": 5.1, "percent_of_heat_capacity_that_carries_half_the_heat": 1.8}, "frequency_below_which_heat_is_carried_cm-1": {"50%": 45, "90%": 212}, "percent_of_heat_by_frequency_cm-1": {"0 to 25": 17, "25 to 50": 41, "50 to 75": 22, "75 to 100": 2, "100 to 125": 4, "125 to 150": 2, "150 to 175": 0, "175 to 200": 0, "200 to 225": 4, "225 to 250": 3, "over 250": 4}, "percent_of_heat_by_branch": {"1": 34, "2": 25, "3": 24, "4": 2, "5": 1, "6": 4, "7 to 24": 12}, "modes_that_carry_the_most_heat": [{"branch": 3, "at": "q = (0, 0, 1/3)", "equivalent_wavevectors": 2, "frequency_cm-1": 26, "speed_km_per_s": 3.2, "lifetime_ps": 31, "percent_of_heat": 3.6}, {"branch": 3, "at": "q = (1/11, 0, 0)", "equivalent_wavevectors": 6, "frequency_cm-1": 20, "speed_km_per_s": 3.1, "lifetime_ps": 14, "percent_of_heat": 3.5}, {"branch": 2, "at": "q = (1/11, 0, 0)", "equivalent_wavevectors": 6, "frequency_cm-1": 14, "speed_km_per_s": 2.3, "lifetime_ps": 17, "percent_of_heat": 2.4}, {"branch": 3, "at": "q = (1/11, 0, 1/3)", "equivalent_wavevectors": 6, "frequency_cm-1": 34, "speed_km_per_s": 3.0, "lifetime_ps": 8.3, "percent_of_heat": 2.0}, {"branch": 1, "at": "q = (1/11, 0, 1/3)", "equivalent_wavevectors": 6, "frequency_cm-1": 17, "speed_km_per_s": 1.6, "lifetime_ps": 29, "percent_of_heat": 2.0}, {"branch": 2, "at": "q = (0, 1/11, 1/3)", "equivalent_wavevectors": 6, "frequency_cm-1": 18, "speed_km_per_s": 1.9, "lifetime_ps": 18, "percent_of_heat": 1.7}, {"branch": 1, "at": "q = (1/11, 0, 0)", "equivalent_wavevectors": 6, "frequency_cm-1": 13, "speed_km_per_s": 2.0, "lifetime_ps": 17, "percent_of_heat": 1.7}, {"branch": 2, "at": "q = (1/11, 1/11, 1/3)", "equivalent_wavevectors": 6, "frequency_cm-1": 27, "speed_km_per_s": 2.0, "lifetime_ps": 15, "percent_of_heat": 1.3}], "heat_capacity_weighted_anharmonic_linewidth_percent_of_frequency": 6.1, "cubic_forces_at_classical_thermal_displacements_percent_of_harmonic": 16, "four_phonon_percent_of_heat_carrying_phonons_scattering": 14, "tunnelling_percent_of_conductivity": 14}, "structure": {"cell": {"a": 4.961, "c": 13.644}, "sites": [["Li", "3a", 0, 0, 0], ["Au", "3b", 0, 0, 0.5], ["F", "18f", 0.0125, 0.3615, 0.248]], "relaxed_in": "r²SCAN", "starting_structure": "a calculated one from the Materials Project"}, "ground_state": {"method": "r²SCAN", "program": "dft", "energy_above_hull_meV_per_atom": 0, "magnetic_order": "none"}, "notes_on_the_results": {"notes": ["The conductivity would be 16% higher without four-phonon scattering, and 1% lower in the relaxation-time approximation.", "Our own correction for the longest sound waves, which phono3py's mesh samples poorly, gives 8% of the conductivity.", "The grains' walls are taken to scatter every phonon. The conductivity in grains includes 0.25 W/(m K) of tunnelling, which was calculated again with the walls' scattering added to the modes' widths. The values by axis within one grain include tunnelling.", "Tunnelling isn't calculated again for the mean values without four-phonon scattering and with one isotope of each element, but is held at 0.25 W/(m K).", "By the fitted force constants, the lowest optical mode at Γ is 126 cm⁻¹, with 100% of its kinetic energy on F; and the lowest mode of the waves that double the cell, at q = (0, 1/2, 1), is 57 cm⁻¹, moving the atoms mostly perpendicular to c, with 66% of its kinetic energy on Au and 32% on F. A mode can be low because its atoms are heavy, so these shares needn't show which atom is held most loosely.", "At 300 K its phonons are strongly damped. Heat then also shifts their frequencies, which is left out, and can change the value by a third or more.", "A separate calculation of its harmonic spectrum, by frozen waves, found no imaginary mode at its own wavevectors."]}, "run_times": {"this_property": ["Drawing of randomly displaced supercells: 1 s on 4 vCPUs (AMD EPYC).", "r²SCAN single point, 174 runs: from 7 s (24 atoms, 9 k-points) to 24 s (40 atoms, 12 k-points) on 4 vCPUs (AMD EPYC), summing to 41 min.", "r²SCAN DFPT permittivity and Born charges with their ground state (8 atoms, 196 k-points, further k-points of its own for the field's response): 10 s on 16 vCPUs (AMD EPYC).", "phono3py and FourPhonon, phonon Boltzmann transport with three-phonon scattering and randomly sampled four-phonon processes, after a fit of force constants to given forces (8 atoms, 1,089 three-phonon q-points): 3.1 min on 16 vCPUs (AMD EPYC).", "Together these used 3.6 vCPU-hours."]}}